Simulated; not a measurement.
{"formula": "KLiCuI3", "space_group": "P2_1/m", "property": "Bader charges", "method": {"name": "r²SCAN+rVV10, with Bader's analysis of the density", "program": "our DFT code", "known_error": "In our tests on over 100 crystals, our DFT code's and VASP's mean charges of an element differed by 0.01 e in the median, and by about 0.3 e at most, in perchlorates, where our DFT code's match a calculation with all the electrons."}, "notes": ["Sites are numbered by element in the order of the structure's list, and are given only where an element's atoms differ by 0.05 e or more.", "A Bader charge is not an oxidation state: in a salt it's usually smaller, and in an alloy it also counts how the atoms share the space.", "Our own script averages the atoms' charges, and gives any maximum of the density on a bond between two like atoms of a non-metal or metalloid to those atoms.", "The values leave out spin–orbit coupling.", "The remaining notes are on the crystal's structure and ground state.", "r²SCAN binds monovalent Cu in halides too weakly against divalent Cu and the metal, by 0.3 to 0.5 eV for each Cu atom in our tests against measurement. So it makes the real CuCl, CuBr and CuI unstable, and halides with less Cu too stable.", "r²SCAN+rVV10 puts Cu's and Ag's filled d levels too high, so such a compound's gap is typically 1 to 2 eV too narrow, and can close."], "structure": {"cell": {"a": 9.382, "b": 4.263, "c": 9.858, "beta": 104.87}, "sites": [["K", "2e", 0.1861, 0.25, 0.2253], ["Li", "2e", 0.6455, 0.25, 0.1246], ["Cu", "2e", 0.0635, 0.25, 0.5723], ["I", "2e", 0.117, 0.25, 0.8514], ["I", "2e", 0.5462, 0.25, 0.8274], ["I", "2e", 0.7794, 0.25, 0.4725]], "relaxed_in": "r²SCAN+rVV10", "starting_structure": "a calculated one from the Alexandria database"}, "values": {"mean_charges_e": {"K": 0.82, "Li": 0.91, "Cu": 0.34, "I": -0.69}, "charges_of_unlike_sites_e": {"I1": -0.73, "I2": -0.86, "I3": -0.48}, "mean_basin_volumes_Å3": {"K": 21.7, "Li": 4.2, "Cu": 15.1, "I": 48.3}}, "ground_state": {"method": "r²SCAN+rVV10", "program": "our DFT code", "energy_above_hull_meV_per_atom": 21, "magnetic_order": "none"}, "notes_on_the_results": {"notes": ["The basins leave out 2% of the cell, where the density is under 0.001 electrons per bohr³."]}, "run_times": {"this_property": ["Our DFT code, r²SCAN+rVV10 single point with Bader charges (12 atoms, 100 k-points): 9 s on 16 vCPUs (AMD EPYC)."]}}